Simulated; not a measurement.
{"formula": "SrPtIn2", "space_group": "Cmcm", "property": "orbital make-up of the electronic states", "method": {"name": "r²SCAN, with Löwdin's projections of the states", "program": "our DFT code", "known_error": "In our tests on 61 crystals, our DFT code and VASP agreed within 0.05 eV on a centre and 1 point on a share nine times in ten, but another choice of orbitals often changes a share by 10 to 60% of itself, and typically moves a centre by 0.1 eV, or by 0.3 for an early metal's d and 0.7 for a metal's p."}, "notes": ["Our DFT code projects the states on free atoms' orbitals, made orthogonal by Löwdin's method, and our own script averages over energy, so counts and shares are approximate.", "A shell's centre is the mean energy of the middle 80% of its filled states, over all its element's atoms, and its marks are the means around their 10% and 90% points. Its count includes its share of the bonds, so a formally empty shell has one too.", "Energies are from the Fermi level, and states are counted down to −12 eV, or −17 for In 5s and In 5p. A shell may have gaps between its marks, so its centre is a mean and needn't be a level. Weight in a distant band can pull a mark far out, and the centre too.", "Densities of states are of both spins, and are converged to about 5%, except beside narrow peaks and in dips. Those at the Fermi level are averaged over about 0.1 eV, so beside a steep edge they take in its tail.", "The rest of the states lies in shells that aren't named, such as most elements' outer s, or in no orbital, as between the atoms. Most metals' empty p shells aren't projected on, so their neighbours' counts and shares take in part of that weight.", "The empty d shell of Sr is projected on for the shares, and not for the counts.", "The d shell of Sr is wide enough to take in part of the neighbours' states, so its weight at the Fermi level can be too high.", "These states are calculated without spin–orbit coupling, which would split In 5p and Pt 5d."], "values": {"filled_shells": {"Pt 5d": {"electrons_per_atom": 9.2, "centre_eV": -3.27, "lower_mark_eV": -4.4, "upper_mark_eV": -2.1}, "In 5s": {"electrons_per_atom": 1.3, "centre_eV": -5.67, "lower_mark_eV": -8.2, "upper_mark_eV": -1.6}, "In 5p": {"electrons_per_atom": 2.3, "centre_eV": -2.78, "lower_mark_eV": -6.5, "upper_mark_eV": -0.5}}, "states_at_the_fermi_level_per_eV_per_atom": 0.41, "mean_states_per_eV_per_atom_in_ranges_from_the_fermi_level": {"−1.5 to 0 eV": 0.42, "−0.3 to 0 eV": 0.37, "0 to 0.3 eV": 0.43, "0 to 1.5 eV": 0.34}, "shares_at_the_fermi_level_percent": {"In 5p": 53, "Sr 4d": 20, "Pt 5d": 11, "In 5s": 7, "the rest": 9}, "states_at_the_fermi_level_per_eV_per_atom_of_its_element": {"Sr 4d": 0.34, "Pt 5d": 0.18, "In 5s": 0.056, "In 5p": 0.43}}, "structure": {"cell": {"a": 4.492, "b": 11.007, "c": 7.953}, "sites": [["Sr", "4c", 0, 0.0606, 0.25], ["Pt", "4c", 0, 0.7796, 0.25], ["In", "8f", 0, 0.3469, 0.0542]], "relaxed_in": "r²SCAN", "starting_structure": "a calculated one from the Materials Project"}, "ground_state": {"method": "r²SCAN", "program": "our DFT code", "energy_above_hull_meV_per_atom": 0, "magnetic_order": "none"}, "notes_on_the_results": {"notes": ["Within 1.5 eV of the Fermi level the density of states, per eV and atom and averaged over about 0.1 eV, is highest (0.57) at −1.05 eV. Within 1.5 eV of the Fermi level it is lowest (0.25) at +1.05 eV."]}, "run_times": {"this_property": ["Our DFT code, r²SCAN single point with density of states, 2 runs (8 atoms, 405 k-points, 2,304-point k-mesh for the density of states): 27 to 29 s each on 16 vCPUs (AMD EPYC).", "Of these, the runs added for the analysis of the shells used 7.2 vCPU-minutes.", "Of these, the runs added for the analysis of the Fermi level used 7.7 vCPU-minutes."]}}